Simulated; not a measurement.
{"conductor": "RhAl (CsCl type)", "boundary": "Σ7 (321)[-111] symmetric tilt boundary", "disorientation_deg": 38.2, "series": ["The resistance of grain boundaries in RhAl (CsCl type): symmetric tilt about [-111]", "The resistance of grain boundaries in RhAl (CsCl type): symmetric tilt about [11-2]", "The resistance of the Σ7 (321)[-111] symmetric tilt boundary in cubic conductors"], "method": "Landauer transmission at zero bias between two semi-infinite perfect crystals, from plane-wave PAW DFT in our DFT code, in r²SCAN, PBEsol and LAK (the meta-GGA of Lebeda, Aschebrock and Kümmel), all on one structure. The junction's potential comes from a slab of 122 atoms, with about 15 Å or more of each crystal, k-points that span 38 Å or more, a Gaussian smearing of 0.1 eV and no search for lower electronic states. The program then solved that slab again with Fermi–Dirac occupations at 300 K, on k-points that it chose for an error of 1% in the resistance (432 inequivalent ones in r²SCAN, where the table of runs counts the first run's). Each crystal's potential comes from a bulk run of its own. The plane waves fade out smoothly around 450 eV in r²SCAN, 360 eV in PBEsol and 570 eV in LAK. The conductance per area, G, is averaged over the electrons' energies at 300 K, with the atoms at rest, and is summed over 1,198 inequivalent k-points in r²SCAN, which the program refined. With G₁ and G₂ the perfect crystals' ballistic conductances, the specific resistance is 1/G − (1/G₁ + 1/G₂)/2, a formula that takes the arriving electrons' directions to be randomised. 1 fΩ m² is 10⁻¹⁵ Ω m².", "structure_found_by": "The clean boundary is flat, ordered and at 0 K. 511 trials on interatomic potentials, ranked by the learned potential PET-MAD, proposed its forms, at the crystal's own composition. r²SCAN relaxed the best in a periodic bicrystal, whose boundaries are about 12 Å apart, and this is the lowest that ended soundly, or the simplest that ties with it. It was then set between two perfect crystals at r²SCAN's lattice, which were held at the offset of that bicrystal's grains, and r²SCAN relaxed the 19 Å between them again, in a slab with about 7 Å or more of each.", "tests": "On 15 ordered grain boundaries in 11 conductors, 25 Å of each crystal in the slab changed the resistance by at most 0.5%. Relaxing a region about 10 Å thicker around each of those boundaries changed its resistance by at most 2%. As a second code, SIESTA with TBtrans repeated 200 of our smaller ordered boundaries in PBEsol, on the same structures and by the same formula. Of those, 95 had a guest, and 183 were drawn at random. It gave no result on 2 more. Our DFT code's whole resistance differed from SIESTA's by a median 1.3%, and by at most 20%.", "lab_check": "We found no usable measurement of the resistance of a boundary or fault in such a compound. On elemental metals' clean boundaries this method missed its lab check, as in earlier studies, since real polycrystals resisted up to several times as much.", "results": {"r²SCAN": {"specific_resistance_fOhm_m2": 3.15, "conductance_per_fOhm_m2": 0.1814, "perfect_crystal's_ballistic_conductance_per_fOhm_m2": 0.423, "percent_of_channels_reflected": 57.1, "program's_estimate_of_the_k_sum's_error_in_the_conductance_percent": 0.6}, "PBEsol": {"specific_resistance_fOhm_m2": 3.09, "conductance_per_fOhm_m2": 0.1854, "perfect_crystal's_ballistic_conductance_per_fOhm_m2": 0.433, "percent_of_channels_reflected": 57.2, "program's_estimate_of_the_k_sum's_error_in_the_conductance_percent": 0.7}, "LAK": {"specific_resistance_fOhm_m2": 3.33, "conductance_per_fOhm_m2": 0.1733, "perfect_crystal's_ballistic_conductance_per_fOhm_m2": 0.41, "percent_of_channels_reflected": 57.8, "program's_estimate_of_the_k_sum's_error_in_the_conductance_percent": 0.6}}, "range_across_methods_as_percent_of_their_mean": 7.8, "resistivity_that_one_such_boundary_across_a_line_every_10_nm_would_add_uOhm_cm": {"r²SCAN": 31.5, "PBEsol": 30.9, "LAK": 33.3}, "copper_calculated_likewise": {"boundary": "Σ5 (210)[001] symmetric tilt boundary", "specific_resistance_fOhm_m2": {"r²SCAN": 0.142, "PBEsol": 0.14, "LAK": 0.146}, "this_boundary's_over_that": {"r²SCAN": 22, "PBEsol": 22, "LAK": 23}}, "the_boundary": {"about": "In r²SCAN, for the clean boundary in the periodic bicrystal. A bond joins unlike atoms within 3.22 Å. An atom is disturbed if its neighbours lie, as a root mean square, over a tenth of the shortest bond from their places in either grain.", "lattice_constants_A": [2.979, 2.979, 2.979], "energy_J_m2": 1.341, "excess_volume_A3_per_A2": 0.37, "repeat's_area_A2": 33.2, "the_boundary's_plane_is": "no mirror or glide plane", "disturbed_atoms_per_nm2": 36.2, "net_bonds_missing_per_nm2": 18.1, "shortest_distances_A": {"bicrystal": {"Al–Al": 2.78, "Al–Rh": 2.42, "Rh–Rh": 2.84}, "bulk": {"Al–Al": 2.98, "Al–Rh": 2.58, "Rh–Rh": 2.98}}}, "its_electrons": {"method": "r²SCAN", "percent_reflected_at_0.15_eV_below_the_Fermi_level_at_it_and_0.15_eV_above": [59, 57, 60], "least_and_most_Bader_charge_e": {"between_the_crystals": {"Al": [1.87, 2.16], "Rh": [-2.45, -1.88]}, "in_the_lower_crystal": {"Al": 2.15, "Rh": -2.15}}}, "structure": {"repeat_in_the_plane_A": [[5.159, 0.0, 0.0], [1.7197, 6.4344, 0.0]], "lower_crystal": {"fills_the_heights_below_A": 3.081, "vectors_A": [[-5.159, 0.0, 0.0], [-1.7197, -6.4344, 0.0], [1.7197, 2.298, 0.796]], "atoms_A": [["Rh", 5.139, 4.434, 5.867], ["Al", 5.999, 4.894, 8.255]]}, "atoms_between_A": [["Al", 4.271, 3.973, 3.47], ["Rh", 1.694, 3.975, 3.475], ["Al", 5.991, 6.279, 4.276], ["Rh", 3.41, 6.277, 4.27], ["Al", 0.833, 2.139, 5.084], ["Rh", 3.416, 2.139, 5.067], ["Al", 2.542, 4.435, 5.855], ["Rh", 5.123, 4.438, 5.841], ["Rh", 5.125, 0.303, 6.656], ["Al", 2.54, 0.307, 6.67], ["Rh", 1.685, 2.614, 7.44], ["Al", 4.28, 2.61, 7.508], ["Rh", 3.4, 4.876, 8.2], ["Al", 5.954, 4.878, 8.219], ["Rh", 3.371, 0.814, 9.007], ["Al", 0.817, 0.801, 9.075], ["Rh", 5.117, 3.04, 9.917], ["Al", 2.538, 3.046, 10.098], ["Rh", 1.671, 5.369, 10.451], ["Al", 4.234, 5.343, 10.49], ["Rh", 1.68, 1.101, 11.481], ["Al", 4.243, 1.149, 11.511], ["Al", 2.578, 5.233, 12.709], ["Rh", 5.136, 5.353, 12.735], ["Al", 0.804, 2.916, 13.123], ["Rh", 3.383, 2.81, 13.368], ["Al", 4.321, 0.644, 14.248], ["Rh", 1.719, 0.632, 14.283], ["Al", 4.261, 4.71, 14.965], ["Rh", 1.696, 4.739, 15.024], ["Al", 2.592, 2.468, 15.753], ["Rh", 5.169, 2.469, 15.792], ["Al", 0.86, 0.153, 16.573], ["Rh", 3.441, 0.153, 16.629], ["Rh", 3.445, 4.292, 17.395], ["Al", 6.023, 4.294, 17.378], ["Al", 4.312, 1.997, 18.157], ["Rh", 1.728, 2.0, 18.184], ["Al", 4.309, 6.136, 18.975], ["Rh", 1.736, 6.134, 18.984], ["Al", 2.591, 3.834, 19.767], ["Rh", 5.171, 3.837, 19.773], ["Al", 0.875, 1.54, 20.563], ["Rh", 3.454, 1.54, 20.563], ["Al", 6.035, 5.677, 21.363], ["Rh", 3.456, 5.675, 21.36]], "upper_crystal": {"fills_the_heights_above_A": 21.757, "vectors_A": [[5.159, 0.0, 0.0], [1.7197, 6.4344, 0.0], [-1.7197, -2.298, 0.796]], "atoms_A": [["Rh", 1.74, 2.0, 18.174], ["Al", 0.88, 1.54, 20.563]]}}, "run_times": ["r²SCAN relaxation between two leads, in our DFT code (82 atoms): 10 s on one H200.", "r²SCAN transmission in our DFT code (122 atoms): 417 s on one H200.", "PBEsol transmission in our DFT code (122 atoms): 277 s on one H200.", "LAK transmission in our DFT code (122 atoms): 527 s on one H200."]}